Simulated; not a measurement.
{"material": "amorphous SiO₂/largely crystalline HfO₂ with an oxide layer of 75% B and 25% Ti", "family": "dipole layers between amorphous silica and largely crystalline hafnia", "design": {"dopant": "B", "codopant": "Ti", "share": 25}, "added_cations_1e14_per_cm2": {"B": 5.44, "Ti": 1.81}, "method": "Learned potentials made this structure. NEP89 quenched the two films, and PET-MAD relaxed them, and then, with every mass set to 25 u, melted the middle of the stack at 5000 K, held it at 3200 K for 4.5 ps, cooled it to 1400 K in 9 ps and then to 100 K, and relaxed it. r²SCAN at 500 eV (PAW, Γ point, dipole correction) then relaxed it for up to 12 steps, towards 0.12 eV/Å. Atoms tagged 0 stayed where the potentials put them, and those tagged 2 moved as one body. The undoped stacks' and crystalline oxides' values were calculated beforehand in the DFT code, with the same PAW files. A threshold shift is the vacuum step of a blank, which is the same stack with a layer of HfO₂, less this stack's.", "check_against_measurements": "This method missed its check: for six elements, differences between mean shifts were 0.32 V off, where 0.25 was allowed and predicting no change gives 0.44. That supports a large change's direction, and not its size. The other quantities are unchecked. No measured shift was compared for B. Measured with Ti alone, in other stacks: about +0.25 V for 1 nm of its oxide (Maeng et al., Applied Physics Letters 96, 082905, 2010).", "limits": "There is no silicon channel, gate metal or fixed charge, and the layer was put at the interface by hand. The potentials have no explicit long-range electrostatics. PET-MAD's energies favour large dipoles more than r²SCAN's do, so it probably exaggerates differences between layers. The slab's free faces can set its gap. The melt's height is fixed by an assumed volume for each oxide, which the added thickness mostly repeats.", "note": "This is one small glass. Its step scatters from glass to glass by 0.6 to 1.2 V, depending on the layer, so only the mean of many is a prediction. A state's shares are as the DFT code divides it among the atoms, and another division would give other shares.", "zero_of_the_shifts": "The blank only adds HfO₂ to HfO₂, which should shift nothing, yet its vacuum step lies 0.26 ± 0.05 V from that of the stack with no layer, for an unknown cause. So the zero of these shifts is unsure by about that much, and those from the blank were mostly more negative than the measured ones. This layer's mean shift is negative from the blank and positive from the stack with no layer, so the calculation doesn't show which way it moves a threshold.", "threshold_shift_of_all_cells_V": {"mean": -0.088, "standard_error": 0.072, "cells": 128, "mean_from_the_stack_with_no_layer": 0.177}, "r2SCAN": {"vacuum_step_hafnia_less_silica_eV": -1.033, "slab_gap_eV": 3.142, "highest_filled_state_shares": {"Si": 0.0, "O": 0.95, "Hf": 0.05, "B": 0.0, "Ti": 0.0}, "lowest_empty_state_shares": {"Si": 0.0, "O": 0.21, "Hf": 0.03, "B": 0.02, "Ti": 0.74}, "threshold_shift_V": -0.44, "largest_force_left_eV_per_angstrom": 0.064, "dopants": {"B": {"effective_coordination_number": 2.98, "oxygen_bond_angstrom": 1.371, "share_of_its_oxygens_on_Si": 0.29, "share_of_its_oxygens_on_Hf": 0.53}, "Ti": {"effective_coordination_number": 4.7, "oxygen_bond_angstrom": 1.909, "share_of_its_oxygens_on_Si": 0.0, "share_of_its_oxygens_on_Hf": 0.78}}, "Si_O_Si_bridges": 45, "oxygens_on_one_Si": 6, "O_O_bonds": 0}, "structure_from_the_learned_potentials": {"cell_angstrom": [10.5, 10.5, 29.0], "elements": "Si Si O O O O O Si O O Si O O O Si O O O Si O O Si Si O O O O Si O O O O Si O Si O Si O Si O O O O O Si O Si Si Si O O Si Si O O O O O O Si O O O O O Si O Si Si O Si O O O O Hf O Hf Hf Hf O O O O O O Hf Hf Hf O O O Hf Hf Hf O O O O O Hf O O O O Hf Hf O O Hf O Hf O O O Hf Hf O O O Hf Hf O O Hf O Hf Hf O Hf O Hf O O O O O O O O O O O O O B O O O B Ti O O B O O B O B B O O Ti O O", "tags": "000111010100000011001001000110110001111011011111100000000101101100010110222122122112112112122112112122221111222212121212121111222122111111112222111111111111111111111", "positions_angstrom": [[7.484, 8.54, 6.342], [7.099, 0.85, 6.33], [1.597, 6.34, 6.0], [5.322, 10.073, 11.746], [4.266, 5.969, 11.444], [8.197, 10.024, 11.674], [4.735, 9.194, 9.008], [1.879, 8.974, 11.75], [6.748, 2.186, 5.464], [10.444, 0.988, 11.329], [2.865, 2.581, 6.467], [6.34, 3.605, 7.575], [8.898, 7.745, 6.389], [1.711, 3.65, 6.03], [1.023, 4.974, 6.641], [5.766, 0.5, 7.23], [2.341, 5.172, 13.072], [5.615, 3.808, 12.224], [5.43, 6.338, 6.106], [4.28, 2.982, 5.827], [8.124, 1.504, 17.183], [6.027, 9.98, 8.481], [9.657, 0.68, 8.161], [10.333, 5.356, 13.018], [5.428, 6.012, 7.721], [2.886, 7.628, 7.956], [1.308, 4.886, 8.243], [2.704, 6.191, 11.849], [1.817, 6.116, 10.474], [9.919, 5.189, 6.449], [6.71, 0.304, 9.692], [9.863, 5.544, 10.344], [6.574, 5.019, 8.357], [10.076, 2.051, 8.955], [5.82, 3.424, 6.034], [1.584, 2.844, 10.363], [6.761, 0.243, 11.307], [4.425, 1.82, 12.682], [1.052, 5.38, 14.069], [6.456, 7.503, 5.676], [3.611, 1.136, 10.309], [9.602, 3.339, 11.396], [7.07, 8.876, 7.89], [2.397, 7.654, 12.516], [5.07, 4.641, 10.952], [6.316, 4.94, 9.945], [9.419, 4.917, 11.768], [3.974, 0.53, 11.792], [9.699, 10.103, 10.979], [3.097, 2.569, 8.066], [2.08, 8.963, 5.87], [1.762, 10.338, 6.701], [2.645, 7.499, 6.352], [8.332, 1.097, 7.35], [2.472, 10.2, 8.145], [7.482, 9.965, 5.53], [10.321, 6.966, 8.4], [2.428, 8.785, 10.263], [4.007, 6.961, 5.662], [0.629, 5.894, 9.383], [2.668, 10.259, 12.378], [2.395, 1.121, 5.946], [9.538, 10.042, 9.353], [4.016, 3.73, 10.147], [0.201, 0.15, 7.03], [9.241, 6.435, 7.279], [7.943, 5.784, 7.97], [0.04, 2.366, 10.495], [3.154, 8.936, 8.878], [0.24, 9.037, 11.672], [3.04, 2.548, 9.682], [5.884, 4.93, 5.378], [5.639, 4.123, 21.606], [5.641, 7.624, 21.599], [8.166, 0.63, 21.8], [6.032, 7.491, 19.444], [8.164, 7.628, 21.797], [4.382, 0.623, 23.183], [7.234, 0.614, 18.956], [9.632, 4.126, 23.195], [2.912, 7.62, 21.79], [5.914, 0.18, 17.404], [4.598, 5.918, 19.068], [0.392, 0.636, 21.602], [3.317, 1.785, 15.767], [4.752, 6.946, 15.554], [4.384, 4.121, 23.188], [5.496, 3.967, 19.413], [9.725, 0.183, 16.913], [5.672, 2.375, 23.563], [9.084, 3.71, 19.196], [0.388, 4.124, 21.612], [9.632, 7.627, 23.184], [8.249, 5.111, 18.09], [0.38, 4.285, 19.532], [3.233, 2.369, 23.618], [1.612, 9.38, 19.965], [0.94, 1.135, 17.512], [0.424, 9.378, 23.546], [6.724, 1.737, 11.959], [1.801, 9.374, 22.079], [0.39, 7.622, 21.601], [2.916, 0.627, 21.792], [3.234, 9.371, 23.604], [0.243, 8.954, 17.747], [2.699, 2.842, 17.31], [1.283, 8.335, 16.068], [3.981, 2.865, 18.776], [8.483, 5.882, 23.616], [9.636, 0.628, 23.186], [5.643, 0.634, 21.604], [1.796, 2.374, 22.092], [6.386, 8.432, 15.05], [5.672, 9.375, 23.55], [8.812, 7.343, 16.015], [7.048, 5.876, 22.088], [3.818, 6.326, 17.277], [8.164, 4.127, 21.809], [6.724, 2.295, 19.887], [3.234, 5.876, 23.614], [0.825, 7.529, 19.299], [7.051, 9.378, 22.087], [1.399, 2.457, 19.896], [6.987, 5.764, 19.982], [0.708, 0.602, 19.483], [9.304, 0.325, 19.069], [4.381, 7.621, 23.178], [1.796, 5.871, 22.091], [8.485, 9.377, 23.615], [8.464, 8.824, 14.668], [0.423, 5.878, 23.562], [7.048, 2.378, 22.094], [7.963, 0.294, 14.798], [9.375, 4.598, 16.496], [6.855, 9.335, 19.891], [5.638, 2.418, 15.385], [1.712, 5.844, 19.996], [10.356, 9.594, 15.234], [5.046, 0.231, 15.11], [3.106, 9.106, 15.99], [8.484, 2.376, 23.622], [5.672, 5.875, 23.555], [0.424, 2.373, 23.565], [2.913, 4.123, 21.806], [7.487, 7.175, 17.963], [5.873, 7.151, 14.796], [0.913, 3.941, 17.529], [8.294, 7.569, 13.175], [3.396, 4.551, 16.694], [5.608, 2.461, 12.33], [6.785, 1.096, 15.925], [9.9, 6.193, 18.949], [7.939, 5.378, 12.283], [8.183, 7.93, 17.068], [0.866, 4.199, 15.187], [1.13, 6.773, 14.897], [7.578, 6.411, 13.122], [6.431, 6.273, 13.915], [0.161, 4.277, 16.381], [4.56, 1.535, 15.344], [6.508, 4.259, 17.782], [8.156, 9.301, 17.053], [4.878, 9.176, 16.267], [4.891, 8.214, 17.889], [2.017, 7.124, 17.635]]}, "structure_after_r2SCAN": {"cell_angstrom": [10.5, 10.5, 29.0], "elements": "Si Si O O O O O Si O O Si O O O Si O O O Si O O Si Si O O O O Si O O O O Si O Si O Si O Si O O O O O Si O Si Si Si O O Si Si O O O O O O Si O O O O O Si O Si Si O Si O O O O Hf O Hf Hf Hf O O O O O O Hf Hf Hf O O O Hf Hf Hf O O O O O Hf O O O O Hf Hf O O Hf O Hf O O O Hf Hf O O O Hf Hf O O Hf O Hf Hf O Hf O Hf O O O O O O O O O O O O O B O O O B Ti O O B O O B O B B O O Ti O O", "tags": "000111010100000011001001000110110001111011011111100000000101101100010110222122122112112112122112112122221111222212121212121111222122111111112222111111111111111111111", "positions_angstrom": [[7.484, 8.54, 6.342], [7.099, 0.85, 6.33], [1.597, 6.34, 6.0], [5.35, 10.049, 11.732], [4.332, 6.015, 11.347], [8.23, 10.028, 11.641], [4.735, 9.194, 9.008], [1.895, 8.95, 11.758], [6.748, 2.186, 5.464], [10.561, 0.894, 11.274], [2.865, 2.581, 6.467], [6.34, 3.605, 7.575], [8.898, 7.745, 6.389], [1.711, 3.65, 6.03], [1.023, 4.974, 6.641], [5.766, 0.5, 7.23], [2.426, 5.027, 12.819], [5.577, 3.784, 12.203], [5.43, 6.338, 6.106], [4.28, 2.982, 5.827], [8.393, 1.121, 16.989], [6.027, 9.98, 8.481], [9.657, 0.68, 8.161], [10.396, 5.215, 12.982], [5.428, 6.012, 7.721], [2.886, 7.628, 7.956], [1.308, 4.886, 8.243], [2.764, 6.191, 11.744], [1.86, 6.203, 10.39], [9.919, 5.189, 6.449], [6.717, 0.308, 9.681], [9.95, 5.421, 10.311], [6.574, 5.019, 8.357], [10.076, 2.051, 8.955], [5.82, 3.424, 6.034], [1.627, 2.82, 10.348], [6.782, 0.235, 11.294], [4.453, 1.771, 12.716], [1.212, 5.122, 13.909], [6.456, 7.503, 5.676], [3.657, 1.141, 10.324], [9.654, 3.202, 11.392], [7.07, 8.876, 7.89], [2.436, 7.614, 12.491], [5.091, 4.638, 10.928], [6.348, 4.918, 9.938], [9.507, 4.774, 11.719], [4.0, 0.502, 11.799], [9.73, 10.055, 10.954], [3.097, 2.569, 8.066], [2.08, 8.963, 5.87], [1.762, 10.338, 6.701], [2.645, 7.499, 6.352], [8.332, 1.097, 7.35], [2.472, 10.2, 8.145], [7.482, 9.965, 5.53], [10.321, 6.966, 8.4], [2.432, 8.818, 10.264], [4.007, 6.961, 5.662], [0.655, 5.898, 9.356], [2.697, 10.227, 12.388], [2.395, 1.121, 5.946], [9.548, 10.018, 9.33], [4.031, 3.752, 10.109], [0.201, 0.15, 7.03], [9.241, 6.435, 7.279], [7.943, 5.784, 7.97], [0.11, 2.292, 10.475], [3.154, 8.936, 8.878], [0.246, 8.971, 11.676], [3.082, 2.541, 9.678], [5.884, 4.93, 5.378], [6.038, 3.659, 21.325], [6.04, 7.159, 21.318], [8.565, 0.165, 21.519], [6.391, 7.052, 19.191], [8.562, 7.164, 21.516], [4.781, 0.159, 22.902], [7.58, 0.174, 18.739], [10.031, 3.661, 22.914], [3.311, 7.156, 21.509], [6.194, -0.188, 17.207], [4.968, 5.479, 18.827], [0.79, 0.172, 21.321], [3.598, 1.468, 15.501], [4.895, 6.73, 15.351], [4.782, 3.657, 22.908], [5.851, 3.518, 19.14], [10.013, -0.145, 16.679], [6.071, 1.911, 23.282], [9.416, 3.291, 18.918], [0.787, 3.659, 21.331], [10.031, 7.162, 22.903], [8.574, 4.703, 17.84], [0.712, 3.843, 19.262], [3.632, 1.905, 23.337], [1.998, 8.925, 19.699], [1.271, 0.72, 17.232], [0.823, 8.914, 23.265], [6.733, 1.729, 11.944], [2.199, 8.91, 21.798], [0.789, 7.158, 21.32], [3.315, 0.162, 21.512], [3.632, 8.907, 23.323], [0.53, 8.594, 17.552], [3.006, 2.434, 17.09], [1.588, 8.042, 15.903], [4.357, 2.402, 18.494], [8.881, 5.417, 23.336], [10.034, 0.163, 22.906], [6.042, 0.169, 21.323], [2.195, 1.909, 21.811], [6.637, 8.145, 14.948], [6.071, 8.91, 23.27], [9.088, 7.011, 15.71], [7.447, 5.412, 21.807], [4.116, 5.941, 17.088], [8.563, 3.662, 21.528], [7.091, 1.867, 19.631], [3.633, 5.412, 23.334], [1.151, 7.088, 19.072], [7.45, 8.914, 21.806], [1.766, 2.007, 19.589], [7.374, 5.318, 19.7], [1.08, 0.136, 19.202], [9.657, -0.04, 18.827], [4.78, 7.156, 22.897], [2.195, 5.406, 21.81], [8.884, 8.912, 23.334], [8.715, 8.539, 14.446], [0.822, 5.414, 23.282], [7.447, 1.913, 21.813], [8.246, -0.0, 14.609], [9.682, 4.23, 16.225], [7.26, 8.87, 19.634], [5.923, 2.102, 15.131], [2.07, 5.394, 19.707], [10.64, 9.253, 15.017], [5.329, -0.088, 14.9], [3.362, 8.916, 15.921], [8.883, 1.912, 23.341], [6.071, 5.41, 23.274], [0.823, 1.909, 23.285], [3.312, 3.658, 21.525], [7.805, 6.773, 17.678], [6.029, 6.938, 14.62], [1.203, 3.508, 17.252], [8.35, 7.402, 12.891], [3.666, 4.181, 16.514], [5.615, 2.44, 12.337], [7.048, 0.776, 15.72], [10.235, 5.762, 18.698], [8.005, 5.175, 12.137], [8.485, 7.56, 16.8], [1.154, 3.843, 14.912], [1.381, 6.448, 14.802], [7.643, 6.242, 12.904], [6.508, 6.087, 13.687], [0.462, 3.886, 16.117], [4.844, 1.217, 15.082], [6.847, 3.82, 17.508], [8.469, 8.937, 16.832], [5.142, 8.889, 16.15], [5.198, 7.835, 17.718], [2.341, 6.773, 17.416]]}, "run_times": ["melt and quench of 2 cells with the learned potential PET-MAD, 64 runs (165 atoms): 2,406 to 5,073 s each on 4 vCPUs (AMD EPYC, Intel Xeon).", "r²SCAN relaxation, 128 runs (165 atoms): 118 to 1,093 s each on 16 vCPUs (AMD EPYC, Intel Xeon).", "HSE06 single point, 4 runs (165 atoms): 463 to 652 s each on 16 vCPUs (AMD EPYC, Intel Xeon)."]}